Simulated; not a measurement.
{"formula": "Ba5Nb3O3F20", "space_group": "P6_3/m", "property": "electric field gradients and quadrupole couplings", "method": {"name": "r²SCAN", "program": "dft", "known_error": "In our tests on 74 crystals, none a known magnet or with a U, 83 quadrupole couplings lay typically 10% from the measured ones, but small ones can be far off, and in four salts with nearly degenerate d orbitals Fe's Mössbauer splittings were mostly 1.6 to 3 times too large."}, "notes": ["The gradients are for atoms at rest. Vzz is the tensor's principal value of largest size. A coupling is the size of eQVzz/h, for the isotope's tabulated quadrupole moment Q (Stone, IAEA, INDC(NDS)-0833, 2021). A site's number counts its element's sites in the structure's order.", "The gradients are those of the magnetic state, whose order, uneven filling of the orbitals or slight distortion can give a site a gradient or an asymmetry that the structure's symmetry forbids. Where it makes a site's atoms differ, the largest is given. An NQR line leaves out the hyperfine field of that order, which would split it.", "The remaining notes are on the crystal's structure and ground state.", "Where the moments lie on non-metals, the gap in r²SCAN can be far narrower than a hybrid functional's.", "r²SCAN can choose the wrong magnetic order, or give one to a crystal that really has none."], "caution": "The crystal's structure or ground state is in some doubt; see the notes after the results.", "values": {"sites": {"Ba1": {"Vzz_1e21_V_per_m2": -8.17, "asymmetry": 0.0, "isotope": "137Ba", "quadrupole_coupling_size_MHz": 46.6, "highest_NQR_line_MHz": 23.3}, "Ba2": {"Vzz_1e21_V_per_m2": 15.9, "asymmetry": 0.0, "isotope": "137Ba", "quadrupole_coupling_size_MHz": 90.6, "highest_NQR_line_MHz": 45.3}, "Ba3": {"Vzz_1e21_V_per_m2": 1.65, "asymmetry": 0.24, "isotope": "137Ba", "quadrupole_coupling_size_MHz": 9.4, "highest_NQR_line_MHz": 4.74}, "Nb": {"Vzz_1e21_V_per_m2": -11.1, "asymmetry": 0.68, "Vzz_axis": "at right angles to c (towards a neighbouring O)", "isotope": "93Nb", "quadrupole_coupling_size_MHz": 86.1, "highest_NQR_line_MHz": 13.8}, "O": {"Vzz_1e21_V_per_m2": -3.9, "asymmetry": 0.18, "isotope": "17O", "quadrupole_coupling_size_MHz": 2.41, "highest_NQR_line_MHz": 0.719}, "F1": {"Vzz_1e21_V_per_m2": 26.1, "asymmetry": 0.0}, "F2": {"Vzz_1e21_V_per_m2": 7.93, "asymmetry": 0.52}, "F3": {"Vzz_1e21_V_per_m2": 4.09, "asymmetry": 0.75}, "F4": {"Vzz_1e21_V_per_m2": 8.34, "asymmetry": 0.2}, "F5": {"Vzz_1e21_V_per_m2": 7.43, "asymmetry": 0.28}}}, "structure": {"cell": {"a": 11.837, "c": 7.898}, "sites": [["Ba", "2b", 0, 0, 0], ["Ba", "2c", "1/3", "2/3", 0.25], ["Ba", "6h", 0.4475, 0.0912, 0.25], ["Nb", "6h", 0.0462, 0.7177, 0.25], ["O", "6h", 0.418, 0.3064, 0.25], ["F", "4f", "1/3", "2/3", 0.6261], ["F", "6h", -0.0177, 0.8476, 0.25], ["F", "6h", 0.1581, 0.4067, 0.25], ["F", "12i", 0.0583, 0.7809, 0.0129], ["F", "12i", 0.1034, 0.6104, 0.0976]], "relaxed_in": "r²SCAN", "starting_structure": "a calculated one from the Materials Project"}, "ground_state": {"method": "r²SCAN", "program": "dft", "energy_above_hull_meV_per_atom": 52, "magnetic_order": "ferromagnetic", "kind_of_order_is_decided_in_this_method": false}, "notes_on_the_results": {"notes": ["By Löwdin's projections, Nb's d orbitals hold 2.82 electrons, and dxy + dx²−y² − (dxz + dyz)/2 − dz² is −0.30, with z along the axis of Vzz. These counts move charge from anions to cations, so they compare only between sites with like neighbours, and to about 0.03 electron. A positive imbalance makes Vzz more positive, but uneven p orbitals, which aren't counted, often outweigh it.", "The remaining notes are on the crystal's structure and ground state.", "The magnetic order is undecided, since the lowest states are too close to rank with confidence.", "The gap depends on the order: in r²SCAN and on the same k-points, another state, with opposed spins and no net moment, has a gap that is 0.11 eV wider."]}, "run_times": {"this_property": ["r²SCAN single point with electric field gradients (62 atoms, 96 k-points, spin-polarised): 92 s on 16 vCPUs (AMD EPYC).", "r²SCAN single point (62 atoms, 96 k-points, spin-polarised): 2.6 min on 16 vCPUs (AMD EPYC).", "Together these used 66 vCPU-minutes."]}}